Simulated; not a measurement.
{"formula": "BaSi2P2", "space_group": "P4_2mc", "property": "Pockels effect", "method": {"name": "r²SCAN perturbation theory for χ⁽²⁾, the Raman tensors, the Born charges and the vibrations at Γ, in a clamped cell at 0 K and at low optical frequency", "program": "The DFT code, with our own scripts for combining those by Veithen, Gonze and Ghosez's formula", "known_error": "In our tests on three crystals whose gaps in r²SCAN are under 1.5 eV, CdSe's r was 0.9 times the measured one, GaAs's 1.4 times, and CuCl's had the wrong sign."}, "notes": ["r is in Voigt's notation, with x, y and z along a, b and c. Symmetry gives the entries that aren't listed, and all change sign in the inverted crystal.", "Each largest value is over all polarisations of the light and directions of the field. The field's sense, which isn't given, is the one that makes r positive, and its parts' signs follow that.", "A field E changes the refractive index n by −n³rE/2."], "structure": {"cell": {"a": 7.509, "c": 8.347}, "sites": [["Ba", "2a", 0, 0, 0], ["Ba", "2c", 0, 0.5, 0.0302], ["Si", "4e", 0.1671, 0.5, 0.6136], ["Si", "4e", 0.3347, 0.5, 0.3704], ["P", "8f", 0.2382, 0.257, 0.7578]], "relaxed_in": "r²SCAN", "starting_structure": "a guess, made by putting other elements into another crystal's structure, and relaxing or resizing it with learned potentials"}, "values": {"largest_r_pm_per_V": 2.99, "largest_n3r_pm_per_V": 82.0, "largest_n3r_over_the_permittivity_along_the_field_pm_per_V": 5.59, "of_the_largest_r": {"light_polarised": "along c", "field": "along c", "electrons_part_pm_per_V": 2.8, "ions_part_pm_per_V": 0.19, "clamped_permittivity_along_the_field": 14.7, "vibrations_that_give_most": [{"frequency_cm-1": 217, "part_pm_per_V": 0.42, "kinetic_energy": "84% on P and 13% on Si"}, {"frequency_cm-1": 104, "part_pm_per_V": -0.27, "kinetic_energy": "44% on Ba, 37% on Si and 19% on P"}, {"frequency_cm-1": 415, "part_pm_per_V": -0.22, "kinetic_energy": "51% on P and 49% on Si"}]}, "r_pm_per_V": {"r33": -2.99, "r51": -0.5, "r13": -0.35}, "electrons_parts_pm_per_V": {"r33": -2.8, "r51": -0.48, "r13": -0.43}, "ions_parts_pm_per_V": {"r33": -0.19, "r51": -0.03, "r13": 0.09}, "refractive_indices_for_light_polarised": {"across c": 3.163, "along c": 3.016}}, "ground_state": {"method": "r²SCAN", "program": "dft", "energy_above_hull_meV_per_atom": 0, "magnetic_order": "none"}, "notes_on_the_results": {"notes": ["The electrons' response keeps r²SCAN's own gap, which is about 1.0 eV on its k-mesh, though a mesh can miss the band edges. The cell is clamped, as above its acoustic resonances, so the part that a piezoelectric strain adds is left out.", "The product n³r is largest for about the same light and field as r.", "The ratio of n³r to the clamped permittivity along the field is largest for about the same light and field as r.", "The remaining notes are on the crystal's structure and ground state.", "At its size, the gap in r²SCAN is typically 20 to 40% too narrow, by our tests, and can be under half the real one."]}, "run_times": {"this_property": ["r²SCAN DFPT Raman tensors and χ⁽²⁾ with their ground state (20 atoms, 3×3×3 k-mesh, 294-point k-mesh for the density and further k-points of its own for the field's response): 5.3 min on 16 vCPUs (AMD EPYC).", "r²SCAN DFPT Γ-point phonons, permittivity and Born charges with their ground state (20 atoms, 48 k-points, further k-points of its own for the field's response): 1.7 min on 16 vCPUs (AMD EPYC).", "Together these used 1.9 vCPU-hours."]}}